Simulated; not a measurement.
{"formula": "MnNbO3", "space_group": "P-1", "property": "band gap and magnetic moments under pressure", "method": {"name": "r²SCAN+U (U = 1.7 eV on Mn), from cells of slightly less and more volume with the shape and atoms relaxed, at 0 K", "program": "dft", "known_error": "In our tests of r²SCAN on nine mostly stiff crystals without moments, the gap's dE/d ln V was on average 1.0 eV from the measured one and its dE/dP 7 meV per GPa, though a soft crystal's error per GPa can be many times that, and those tests say nothing of a magnet's slopes."}, "notes": ["The remaining notes are on the crystal's structure and ground state.", "In our tests on oxides, the gap in r²SCAN with a U missed measured ones by 0.5 eV on average, and was about as often too wide as too narrow.", "r²SCAN+U can choose the wrong magnetic order, or give one to a crystal that really has none."], "structure": {"cell": {"a": 5.137, "b": 5.236, "c": 5.702, "alpha": 66.43, "beta": 64.26, "gamma": 61.34}, "sites": [["Mn", "2i", 0.1391, 0.1501, 0.0726], ["Nb", "2i", 0.3667, 0.3608, 0.4639], ["O", "2i", 0.0463, 0.4727, 0.2626], ["O", "2i", 0.2795, 0.9327, 0.7204], ["O", "2i", 0.4455, 0.7447, 0.2351]], "relaxed_in": "r²SCAN+U (U = 1.7 eV on Mn)", "starting_structure": "a calculated one from the Open Quantum Materials Database"}, "values": {"gap_slope_with_pressure_meV_per_GPa": -9.9, "gap_slope_with_log_volume_eV": 1.57, "least_direct_gap_slope_with_log_volume_eV": 1.74, "log_moment_slope_with_log_volume": 0.11, "hydrostatic_bulk_modulus_GPa": 159}, "ground_state": {"method": "r²SCAN+U", "program": "dft", "energy_above_hull_meV_per_atom": 43, "band_gap_eV": 0.82, "magnetic_order": "antiferromagnetic"}, "notes_on_the_results": {"notes": ["With 2% less and more volume (steps of 0.02 in ln V), and the shape and atoms relaxed, in the same magnetic order, the pressure changes by +3.33 and −3.04 GPa, which is a bulk modulus of 159 GPa. Each 1% of volume changes a by 0.31%, b by 0.26% and c by 0.53%, and the angles too.", "The r²SCAN+U gap changes by −32 meV when squeezed and by +31 meV when stretched, so dE/d ln V is 1.57 eV and dE/dP is −9.9 meV per GPa.", "The least direct gap changes by −34 meV when squeezed and by +35 meV when stretched, so its dE/d ln V is 1.74 eV and its dE/dP is −10.9 meV per GPa.", "The integral of the spin density's size, which is 0.97 μB per atom, changes by −0.24% when squeezed and by +0.22% when stretched, so d ln m/d ln V is 0.11.", "The remaining notes are on the crystal's structure and ground state.", "The crystal's relaxation began in space group R-3 with 10 atoms in the primitive cell, and didn't keep that symmetry."]}, "run_times": {"this_property": ["r²SCAN+U relaxation in a fixed cell, 11 runs (10 atoms, 336 k-points, spin-polarised): from 46 s (4 steps) to 2.2 min (7 steps) on 16 vCPUs (AMD EPYC), summing to 14 min.", "r²SCAN+U single point with band energies, 3 runs (10 atoms, 336 k-points, bands at 125 k-points, spin-polarised): 26 to 30 s each on 16 vCPUs (AMD EPYC), summing to 86 s.", "Together these used 4.2 vCPU-hours."]}}